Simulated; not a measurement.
{"material": "amorphous SiO₂/largely crystalline HfO₂ with an oxide layer of 75% C and 25% La", "family": "dipole layers between amorphous silica and largely crystalline hafnia", "design": {"dopant": "La", "codopant": "C", "share": 75}, "added_cations_1e14_per_cm2": {"C": 5.44, "La": 1.81}, "method": "Learned potentials made this structure. NEP89 quenched the two films, and PET-MAD relaxed them, and then, with every mass set to 25 u, melted the middle of the stack at 5000 K, held it at 3200 K for 4.5 ps, cooled it to 1400 K in 9 ps and then to 100 K, and relaxed it. r²SCAN at 500 eV (PAW, Γ point, dipole correction) then relaxed it for up to 12 steps, towards 0.12 eV/Å. Atoms tagged 0 stayed where the potentials put them, and those tagged 2 moved as one body. The undoped stacks' and crystalline oxides' values were calculated beforehand in the DFT code, with the same PAW files. A threshold shift is the vacuum step of a blank, which is the same stack with a layer of HfO₂, less this stack's. In trials with C alone, no chain of bonds joined the silica to the hafnia in 12 of 16 cells. The shift of such a cell is that of two separate faces with the oxide between them, and not of a bonded gate stack. About half of the carbon was free CO₂.", "check_against_measurements": "This method missed its check: for six elements, differences between mean shifts were 0.32 V off, where 0.25 was allowed and predicting no change gives 0.44. That supports a large change's direction, and not its size. The other quantities are unchecked.", "limits": "There is no silicon channel, gate metal or fixed charge, and the layer was put at the interface by hand. The potentials have no explicit long-range electrostatics. PET-MAD's energies favour large dipoles more than r²SCAN's do, so it probably exaggerates differences between layers. The slab's free faces can set its gap. The melt's height is fixed by an assumed volume for each oxide, which the added thickness mostly repeats.", "note": "This is one small glass. Its step scatters from glass to glass by 0.6 to 1.2 V, depending on the layer, so only the mean of many is a prediction. A state's shares are as the DFT code divides it among the atoms, and another division would give other shares.", "zero_of_the_shifts": "The blank only adds HfO₂ to HfO₂, which should shift nothing, yet its vacuum step lies 0.26 ± 0.05 V from that of the stack with no layer, for an unknown cause. So the zero of these shifts is unsure by about that much, and those from the blank were mostly more negative than the measured ones.", "r2SCAN": {"vacuum_step_hafnia_less_silica_eV": -1.137, "slab_gap_eV": 4.037, "highest_filled_state_shares": {"O": 0.96, "Si": 0.0, "Hf": 0.02, "C": 0.02, "La": 0.01}, "lowest_empty_state_shares": {"O": 0.39, "Si": 0.0, "Hf": 0.61, "C": 0.0, "La": 0.0}, "threshold_shift_V": -0.769, "largest_force_left_eV_per_angstrom": 0.799, "dopants": {"C": {"effective_coordination_number": 2.62, "oxygen_bond_angstrom": 1.236, "share_of_its_oxygens_on_Si": 0.12, "share_of_its_oxygens_on_Hf": 0.5}, "La": {"effective_coordination_number": 6.17, "oxygen_bond_angstrom": 2.476, "share_of_its_oxygens_on_Si": 0.08, "share_of_its_oxygens_on_Hf": 0.67}}, "Si_O_Si_bridges": 46, "oxygens_on_one_Si": 4, "O_O_bonds": 0}, "structure_from_the_learned_potentials": {"cell_angstrom": [10.5, 10.5, 30.0], "elements": "O O O O O Si O Si O O O O Si O Si O Si O Si O O O O Si O Si Si Si O Si O O O Si O Si Si O Si Si O O Si O O Si O Si O O O O O O O Si Si O O O O Si O O O O O O Si O O Si O Hf O O O O Hf Hf O O Hf O O Hf O O Hf O Hf O O O O O Hf O Hf O O O O O O O Hf O O O Hf Hf Hf O O Hf O Hf Hf O O O Hf Hf Hf O O O O O O Hf Hf Hf O O Hf O O O O O O Hf O O C O C O La O O O O O O C C O C C O La O O O", "tags": "00010111010101100110000000010110111000000010110111001100010111111011110112222121121122112121222212112222122121122112121222111122211211121111121211111111111111111111111", "positions_angstrom": [[1.98, 3.914, 7.87], [7.871, 2.614, 7.988], [5.545, 5.747, 6.492], [5.06, 8.164, 10.393], [4.013, 0.08, 5.912], [0.932, 1.804, 11.795], [3.588, 5.04, 10.505], [0.034, 4.768, 11.447], [9.98, 6.447, 5.11], [8.98, 5.311, 11.726], [4.756, 4.007, 8.26], [6.69, 1.081, 11.598], [0.583, 4.335, 8.6], [7.084, 9.621, 9.778], [3.826, 8.53, 11.383], [0.914, 9.46, 8.85], [7.845, 2.907, 6.373], [0.03, 3.148, 11.612], [2.039, 10.47, 9.476], [8.814, 4.104, 5.852], [8.344, 1.584, 5.538], [6.611, 7.559, 8.169], [1.002, 4.284, 5.456], [5.262, 9.753, 6.528], [1.362, 9.98, 6.336], [8.335, 0.04, 6.06], [10.143, 5.045, 5.951], [9.366, 10.327, 13.259], [5.351, 8.254, 5.905], [3.403, 2.953, 13.457], [0.093, 0.786, 12.742], [2.798, 0.661, 8.164], [6.303, 5.192, 10.383], [7.761, 0.136, 10.821], [2.308, 2.282, 12.468], [9.176, 7.733, 5.749], [5.084, 4.227, 6.69], [10.095, 8.07, 7.045], [2.203, 3.553, 6.282], [0.196, 9.522, 7.401], [6.27, 3.27, 6.122], [4.989, 9.603, 8.115], [5.901, 2.442, 11.968], [9.394, 0.018, 7.315], [8.832, 1.008, 9.966], [4.941, 4.329, 9.878], [2.123, 1.965, 5.977], [2.909, 5.535, 11.933], [8.574, 9.81, 11.944], [6.899, 3.67, 12.432], [6.756, 10.362, 6.399], [8.835, 9.25, 5.131], [3.207, 7.147, 11.973], [4.373, 9.328, 12.754], [10.26, 2.956, 8.772], [2.582, 0.539, 6.564], [6.294, 7.138, 6.622], [2.895, 9.537, 10.517], [7.734, 7.048, 5.941], [3.544, 4.556, 13.095], [8.188, 3.468, 10.246], [7.583, 4.54, 11.23], [8.44, 0.37, 14.441], [1.292, 5.41, 12.255], [1.34, 1.117, 10.384], [10.331, 5.324, 7.553], [5.107, 2.888, 10.614], [0.549, 5.15, 9.96], [8.829, 2.44, 9.24], [4.837, 2.222, 13.162], [3.7, 4.014, 5.874], [5.928, 8.714, 9.127], [5.793, 9.93, 20.176], [1.935, 7.348, 23.362], [5.432, 0.665, 24.89], [0.184, 0.978, 23.063], [5.432, 3.472, 24.828], [0.026, 7.698, 19.236], [8.936, 2.098, 23.357], [4.373, 9.202, 17.08], [2.844, 0.359, 17.305], [1.932, 0.665, 24.885], [3.881, 3.734, 20.77], [8.807, 9.995, 20.575], [5.436, 8.725, 24.836], [5.436, 7.349, 23.366], [7.515, 7.577, 19.216], [2.037, 7.824, 21.08], [3.686, 10.013, 24.461], [3.222, 5.392, 19.896], [0.186, 10.015, 24.459], [3.138, 7.822, 16.078], [3.684, 0.979, 23.07], [8.935, 5.912, 24.887], [5.43, 5.911, 24.889], [7.189, 8.757, 22.885], [2.15, 1.311, 19.181], [0.184, 6.231, 23.068], [5.406, 1.241, 19.337], [5.409, 7.624, 21.211], [1.933, 5.911, 24.883], [3.684, 6.232, 23.067], [1.931, 3.472, 24.822], [7.184, 6.233, 23.074], [3.535, 0.311, 20.175], [3.678, 3.501, 22.872], [0.182, 4.761, 24.452], [5.412, 2.276, 21.251], [0.184, 8.752, 22.881], [8.919, 2.315, 21.277], [10.451, 3.479, 20.802], [3.681, 4.762, 24.454], [5.433, 2.097, 23.361], [1.04, 10.355, 19.795], [2.944, 2.544, 14.953], [7.186, 10.015, 24.466], [5.579, 4.769, 20.708], [1.933, 2.097, 23.354], [7.294, 8.779, 20.774], [1.938, 8.723, 24.831], [8.933, 3.473, 24.826], [0.18, 3.503, 22.869], [1.802, 6.619, 19.312], [1.987, 0.962, 15.665], [10.493, 9.027, 20.74], [9.222, 1.171, 17.604], [7.183, 3.506, 22.875], [7.185, 0.982, 23.076], [8.936, 8.724, 24.839], [7.014, 2.277, 19.175], [9.43, 8.56, 16.013], [7.183, 4.762, 24.458], [7.244, 3.592, 20.635], [3.898, 8.907, 20.721], [8.975, 7.466, 21.307], [8.939, 0.666, 24.887], [9.019, 6.203, 19.625], [1.901, 2.6, 21.012], [0.006, 2.826, 14.549], [4.087, 5.955, 16.867], [1.944, 6.405, 17.291], [3.693, 8.755, 22.88], [2.818, 10.257, 14.088], [8.936, 7.351, 23.367], [0.568, 9.996, 15.653], [0.769, 1.924, 17.061], [10.252, 1.766, 17.88], [5.52, 0.381, 17.495], [10.208, 9.144, 15.237], [7.544, 4.947, 19.013], [7.56, 10.117, 16.513], [0.062, 2.287, 19.049], [9.413, 5.99, 17.263], [10.393, 5.88, 15.171], [3.676, 8.166, 18.833], [10.119, 8.965, 13.919], [6.067, 8.337, 17.005], [3.984, 9.771, 13.949], [9.918, 5.968, 16.216], [8.922, 4.813, 21.095], [9.472, 3.085, 15.011], [3.089, 6.698, 16.717], [8.468, 3.381, 15.497], [5.608, 6.237, 18.801], [4.798, 9.713, 14.909], [0.442, 5.145, 19.628], [3.832, 2.621, 19.061]]}, "structure_after_r2SCAN": {"cell_angstrom": [10.5, 10.5, 30.0], "elements": "O O O O O Si O Si O O O O Si O Si O Si O Si O O O O Si O Si Si Si O Si O O O Si O Si Si O Si Si O O Si O O Si O Si O O O O O O O Si Si O O O O Si O O O O O O Si O O Si O Hf O O O O Hf Hf O O Hf O O Hf O O Hf O Hf O O O O O Hf O Hf O O O O O O O Hf O O O Hf Hf Hf O O Hf O Hf Hf O O O Hf Hf Hf O O O O O O Hf Hf Hf O O Hf O O O O O O Hf O O C O C O La O O O O O O C C O C C O La O O O", "tags": "00010111010101100110000000010110111000000010110111001100010111111011110112222121121122112121222212112222122121122112121222111122211211121111121211111111111111111111111", "positions_angstrom": [[1.98, 3.914, 7.87], [7.871, 2.614, 7.988], [5.545, 5.747, 6.492], [4.995, 8.006, 10.221], [4.013, 0.08, 5.912], [1.021, 1.884, 11.759], [3.626, 5.058, 10.476], [0.061, 4.796, 11.436], [9.98, 6.447, 5.11], [9.014, 5.357, 11.684], [4.756, 4.007, 8.26], [6.777, 1.112, 11.661], [0.583, 4.335, 8.6], [7.03, 9.593, 9.919], [3.866, 8.494, 11.255], [0.914, 9.46, 8.85], [7.845, 2.907, 6.373], [0.048, 3.178, 11.61], [2.034, 10.477, 9.468], [8.814, 4.104, 5.852], [8.344, 1.584, 5.538], [6.611, 7.559, 8.169], [1.002, 4.284, 5.456], [5.262, 9.753, 6.528], [1.362, 9.98, 6.336], [8.335, 0.04, 6.06], [10.143, 5.045, 5.951], [9.642, 10.324, 13.261], [5.351, 8.254, 5.905], [3.467, 3.041, 13.333], [0.309, 0.914, 12.848], [2.798, 0.661, 8.164], [6.343, 5.215, 10.344], [7.814, 0.142, 10.873], [2.455, 2.444, 12.214], [9.176, 7.733, 5.749], [5.084, 4.227, 6.69], [10.095, 8.07, 7.045], [2.203, 3.553, 6.282], [0.196, 9.522, 7.401], [6.27, 3.27, 6.122], [4.989, 9.603, 8.115], [5.982, 2.484, 11.962], [9.394, 0.018, 7.315], [8.808, 0.993, 9.917], [4.98, 4.345, 9.867], [2.123, 1.965, 5.977], [2.942, 5.574, 11.893], [8.757, 9.915, 11.962], [6.952, 3.73, 12.421], [6.756, 10.362, 6.399], [8.835, 9.25, 5.131], [3.19, 7.19, 11.923], [4.705, 9.257, 12.48], [10.26, 2.956, 8.772], [2.582, 0.539, 6.564], [6.294, 7.138, 6.622], [2.936, 9.568, 10.483], [7.734, 7.048, 5.941], [3.632, 4.65, 13.059], [8.209, 3.47, 10.251], [7.624, 4.582, 11.204], [8.845, 0.16, 14.586], [1.338, 5.419, 12.213], [1.31, 1.109, 10.365], [10.331, 5.324, 7.553], [5.193, 2.907, 10.598], [0.565, 5.164, 9.942], [8.829, 2.441, 9.237], [4.898, 2.287, 13.134], [3.7, 4.014, 5.874], [5.94, 8.709, 9.115], [6.515, 10.231, 19.954], [2.686, 7.609, 22.904], [6.183, 0.926, 24.432], [0.935, 1.239, 22.605], [6.182, 3.733, 24.37], [0.776, 7.998, 18.735], [9.686, 2.358, 22.899], [5.085, 9.34, 16.605], [3.538, 0.392, 16.897], [2.683, 0.926, 24.427], [4.609, 3.965, 20.307], [9.476, 10.167, 19.854], [6.187, 8.986, 24.378], [6.186, 7.61, 22.908], [8.282, 7.87, 18.681], [2.765, 8.122, 20.623], [4.436, 10.274, 24.003], [3.965, 5.635, 19.449], [0.937, 10.276, 24.001], [3.892, 7.88, 15.618], [4.435, 1.24, 22.612], [9.686, 6.173, 24.429], [6.181, 6.172, 24.431], [7.939, 9.018, 22.426], [2.845, 1.563, 18.717], [0.935, 6.492, 22.61], [6.112, 1.45, 18.911], [6.17, 7.828, 20.732], [2.684, 6.172, 24.425], [4.435, 6.493, 22.609], [2.682, 3.733, 24.364], [7.935, 6.494, 22.616], [4.218, 0.46, 19.6], [4.429, 3.762, 22.414], [0.933, 5.022, 23.994], [6.12, 2.504, 20.804], [0.935, 9.013, 22.423], [9.669, 2.57, 20.828], [11.192, 3.767, 20.362], [4.431, 5.023, 23.996], [6.184, 2.358, 22.902], [1.636, 10.809, 19.525], [2.9, 2.569, 14.756], [7.936, 10.276, 24.008], [6.317, 4.983, 20.225], [2.684, 2.358, 22.896], [8.002, 8.975, 20.334], [2.688, 8.984, 24.373], [9.684, 3.734, 24.368], [0.93, 3.764, 22.411], [2.575, 6.9, 18.883], [2.401, 0.777, 15.398], [11.196, 9.299, 20.253], [9.731, 1.524, 17.275], [7.933, 3.767, 22.416], [7.935, 1.243, 22.618], [9.687, 8.985, 24.381], [7.676, 2.534, 18.716], [10.017, 8.165, 15.672], [7.933, 5.023, 24.0], [7.983, 3.829, 20.164], [4.658, 9.131, 20.275], [9.708, 7.729, 20.838], [9.69, 0.927, 24.429], [9.782, 6.44, 19.152], [2.642, 2.862, 20.533], [-0.881, 3.244, 14.779], [4.766, 5.964, 16.385], [2.675, 6.536, 16.882], [4.444, 9.016, 22.422], [3.119, 10.255, 13.679], [9.686, 7.612, 22.909], [1.028, 9.761, 15.493], [1.421, 1.734, 16.935], [10.801, 2.018, 17.573], [6.329, 0.338, 17.214], [10.706, 8.917, 14.968], [8.306, 5.207, 18.549], [8.467, 9.818, 16.754], [0.597, 2.825, 18.526], [10.379, 5.703, 16.904], [11.391, 5.81, 14.825], [4.411, 8.33, 18.394], [10.55, 8.952, 13.648], [6.689, 8.286, 16.574], [4.311, 9.827, 13.596], [10.904, 5.786, 15.865], [9.642, 5.079, 20.639], [8.53, 3.236, 15.193], [3.811, 6.763, 16.26], [7.456, 3.265, 15.609], [6.326, 6.406, 18.269], [5.134, 9.943, 14.528], [1.213, 5.489, 19.321], [4.549, 2.825, 18.604]]}, "run_times": ["melt and quench of 2 cells with the learned potential PET-MAD, 64 runs (167 atoms): 2,798 to 6,594 s each on 4 vCPUs (AMD EPYC, Intel Xeon).", "r²SCAN relaxation, 121 runs (167 atoms): 194 to 1,022 s each on 16 vCPUs (AMD EPYC, Intel Xeon).", "HSE06 single point, 4 runs (167 atoms): 457 to 934 s each on 16 vCPUs (AMD EPYC, Intel Xeon)."]}